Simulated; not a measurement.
{"formula": "CaPd4", "space_group": "Imma", "property": "plasma frequency and Fermi velocity", "method": {"name": "r²SCAN", "program": "The DFT code and BoltzTraP2 26.3.1", "known_error": "In our tests on 28 metals, its plasma frequencies missed the measured ones by 13% in the median and were mostly too high, most of all in the magnets Fe and FeSn, at 1.7 and 2.6 times the measured."}, "notes": ["BoltzTraP2 interpolated the bands from 12926 irreducible k-points. The sums over the Fermi surface are at 300 K, without spin–orbit coupling. The plasma frequency is Drude's, unscreened. All electrons are taken to have one mean free path λ, which isn't calculated. Correlations that make electrons heavier are left out."], "values": {"plasma_frequency_eV": 4.0, "rms_fermi_velocity_1e5_m_per_s": 3.6, "resistivity_times_mean_free_path_1e-16_ohm_m2": 13.3, "lowest_plasma_frequency_eV": 3.34, "highest_plasma_frequency_eV": 4.95, "resistivity_times_mean_free_path_along_best_axis_1e-16_ohm_m2": 9.26, "resistivity_times_mean_free_path_along_worst_axis_1e-16_ohm_m2": 22.2}, "structure": {"cell": {"a": 4.404, "b": 5.614, "c": 13.722}, "sites": [["Ca", "4e", 0, 0.25, 0.3978], ["Pd", "4a", 0, 0, 0], ["Pd", "4e", 0, 0.25, 0.6145], ["Pd", "8h", 0, 0.012, 0.8041]], "relaxed_in": "r²SCAN", "starting_structure": "a calculated one from the Alexandria database"}, "ground_state": {"method": "r²SCAN", "program": "dft", "energy_above_hull_meV_per_atom": 78, "magnetic_order": "none"}, "notes_on_the_results": {"notes": ["The plasma frequency is 4.95 eV along b, 3.52 along a and 3.34 along c, with a root mean square of 4.00. On their own k-mesh, these sums have 0.80 states per eV and atom at the Fermi level.", "The resistivity times λ is 9.26 × 10⁻¹⁶ Ω m² along b, 13.7 along a and 22.2 along c, with a harmonic mean of 13.3."]}, "run_times": {"this_property": ["r²SCAN single point with band energies, 29 runs (10 atoms, 240 k-points): from 11 s (bands at 93 k-points) to 74 s (bands at 923 k-points) on 16 vCPUs, summing to 13 min.", "BoltzTraP2, band interpolation and Boltzmann transport, 4 runs (10 atoms, 7 bands): from 9 s (93 irreducible k-points) to 19 s (1,513 irreducible k-points) on 4 vCPUs (AMD EPYC), summing to 51 s.", "BoltzTraP2, band interpolation and Boltzmann transport, 2 runs (10 atoms, 7 bands): 52 s (4,098 irreducible k-points) and 10 min (12,926 irreducible k-points) on 32 vCPUs.", "Together these used 9.4 vCPU-hours."]}}